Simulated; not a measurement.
{"formula": "Eu3Sc2O7", "space_group": "Cmc2_1", "property": "electric field gradients and quadrupole couplings", "method": {"name": "r²SCAN", "program": "dft", "known_error": "In our tests on 74 crystals, none a known magnet or with a U, 83 quadrupole couplings lay typically 10% from the measured ones, but small ones can be far off, and in four salts with nearly degenerate d orbitals Fe's Mössbauer splittings were mostly 1.6 to 3 times too large."}, "notes": ["The gradients are for atoms at rest. Vzz is the tensor's principal value of largest size. A coupling is the size of eQVzz/h, for the isotope's tabulated quadrupole moment Q (Stone, IAEA, INDC(NDS)-0833, 2021). A site's number counts its element's sites in the structure's order.", "Spin–orbit coupling is left out, which can move the gradients at and beside Eu. In our tests it moved some heavy elements' by next to nothing, and Bi's in Bi₂Se₃ by over half.", "The gradients are those of the magnetic state, whose order, uneven filling of the orbitals or slight distortion can give a site a gradient or an asymmetry that the structure's symmetry forbids. Where it makes a site's atoms differ, the largest is given. An NQR line leaves out the hyperfine field of that order, which would split it.", "The remaining notes are on the crystal's structure and ground state.", "r²SCAN can make the volume of a compound of divalent Eu 5% too small. It also binds trivalent Eu too weakly, by about 0.6 eV for each Eu atom beyond its usual error, in our test against measurement.", "r²SCAN can choose the wrong magnetic order in a metal."], "caution": "Some of these results are doubtful; see the notes after them.", "values": {"sites": {"Eu1": {"Vzz_1e21_V_per_m2": null}, "Eu2": {"Vzz_1e21_V_per_m2": null}, "Sc": {"Vzz_1e21_V_per_m2": 1.19, "asymmetry": 0.76, "Vzz_axis": "at 28° to its shortest bond (to O)", "isotope": "45Sc", "quadrupole_coupling_size_MHz": 6.34, "highest_NQR_line_MHz": 1.28}, "O1": {"Vzz_1e21_V_per_m2": 1.13, "asymmetry": 0.72, "isotope": "17O", "quadrupole_coupling_size_MHz": 0.697, "highest_NQR_line_MHz": 0.193}, "O2": {"Vzz_1e21_V_per_m2": 1.43, "asymmetry": 0.42, "isotope": "17O", "quadrupole_coupling_size_MHz": 0.885, "highest_NQR_line_MHz": 0.257}, "O3": {"Vzz_1e21_V_per_m2": 2.18, "asymmetry": 0.06, "isotope": "17O", "quadrupole_coupling_size_MHz": 1.35, "highest_NQR_line_MHz": 0.404}, "O4": {"Vzz_1e21_V_per_m2": null}}}, "structure": {"cell": {"a": 19.99, "b": 5.652, "c": 5.785}, "sites": [["Eu", "4a", 0, 0.2371, 0], ["Eu", "8b", 0.1878, 0.2398, 0.103], ["Sc", "8b", 0.0985, 0.2566, 0.5523], ["O", "4a", 0, 0.3564, 0.5903], ["O", "8b", 0.0808, 0.0509, 0.2479], ["O", "8b", 0.1215, 0.4513, 0.8477], ["O", "8b", 0.204, 0.1562, 0.51]], "relaxed_in": "r²SCAN", "starting_structure": "a guess, made by putting other elements into another crystal's structure, and relaxing or resizing it with learned potentials"}, "ground_state": {"method": "r²SCAN", "program": "dft", "energy_above_hull_meV_per_atom": 0, "magnetic_order": "ferrimagnetic", "kind_of_order_is_decided_in_this_method": false}, "notes_on_the_results": {"notes": ["In 10²¹ V/m², Vzz comes out as −14.7 (asymmetry 0.09) at Eu1 and +13.4 (asymmetry 0.70) at Eu2. That isn't given as a value, since the f shell isn't half full, and this calculation can't be relied on for which of its orbitals are filled.", "In 10²¹ V/m², Vzz comes out as +0.79 (asymmetry 0.62) at O4. That isn't given as a value, since it changes much with the k-points.", "At O1, O2 and O3, a coarser mesh of k-points may change the gradient by up to a quarter, or by 0.04 × 10²¹ V/m² where it is small.", "The remaining notes are on the crystal's structure and ground state.", "Its Eu has a moment of about 6 μB, which marks it as trivalent, or nearly so. The real trivalent ion has no moment in its ground state, since its orbital moment, which is left out here, cancels its spin. r²SCAN also puts its one empty majority-spin 4f level at or just above the Fermi level, which closes any real gap or makes it far too narrow.", "The magnetic order is undecided, since the lowest states are too close to rank with confidence.", "The ground state's Fermi level lies less than 0.1 eV above a gap of about 0.4 eV, with 2 electrons between them for every 24 atoms. r²SCAN puts europium's filled 4f states too high, which often closes a gap, and then makes its magnetic order unreliable. In that functional the crystal's electrons nearly fill whole bands, so the real one may well be a semiconductor."]}, "run_times": {"this_property": ["r²SCAN single point with electric field gradients, 2 runs (24 atoms, spin-polarised): 4.2 min (576 k-points) and 7.7 min (280 k-points) on 16 vCPUs."]}}